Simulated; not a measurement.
{"formula": "Na2GdCl5", "space_group": "Pnma", "property": "lattice thermal conductivity", "of": {"temperature_K": 300}, "method": {"name": "the phonons' Boltzmann equation with three-phonon, four-phonon and isotope scattering but none by spins, and wave-like tunnelling between branches, on forces from r²SCAN", "program": "The DFT code, phono3py 4.13 and FourPhonon 1.3, with our own scripts for the force constants", "known_error": "In our tests near 300 K, some in PBEsol, crystals that were too anharmonic for this method or had imaginary modes came out at 0.3 to 4 times the measured value."}, "notes": ["The crystal is taken as perfectly ordered, and any mixing of its elements on one kind of site, as in a solid solution, would usually lower the conductivity, and greatly if their masses differ widely.", "The forces are those of the ferromagnetic state that was calculated, at 0 K. Heat that the spins carry is left out, and so is their scattering of phonons. That scattering would lower the lattice's part, above all where the spins are disordered. In our test at 300 K, MnF₂, MnO and MnTe, and NiO and Fe₂O₃ with a U, came out at 0.7 to 1.4 times their measured conductivities, but Cr₂O₃ at 3.4 times.", "An element's sites are numbered in the order in which the structure lists them.", "Wavevectors q are in the reciprocal axes of the conventional cell.", "The remaining notes are on the crystal's structure and ground state.", "The gap of a halide in r²SCAN is typically 25 to 35% too narrow, by our tests.", "r²SCAN can choose the wrong magnetic order, or give one to a crystal that really has none."], "caution": "Some of these results are doubtful; see the notes after them.", "structure": {"cell": {"a": 12.009, "b": 8.249, "c": 7.665}, "sites": [["Na", "8d", 0.1757, 0.003, 0.0235], ["Gd", "4c", 0.4936, 0.25, 0.0847], ["Cl", "4c", 0.2124, 0.25, 0.3181], ["Cl", "4c", 0.3196, 0.25, 0.8586], ["Cl", "4c", 0.4932, 0.25, 0.4439], ["Cl", "8d", 0.0893, 0.0454, 0.6631]], "relaxed_in": "r²SCAN", "starting_structure": "a calculated one from the Materials Project"}, "values": {"conductivity_W_per_m_K": null}, "ground_state": {"method": "r²SCAN", "program": "dft", "energy_above_hull_meV_per_atom": 8, "magnetic_order": "ferromagnetic", "kind_of_order_is_decided_in_this_method": false}, "notes_on_the_results": {"notes": ["The conductivity isn't settled, since at 300 K the calculated widths of its phonons are on average 23.0% of their frequencies, counting none as over 100%, and we trust this perturbation theory only up to 8%. Without four-phonon scattering, whose calculated rates are unsure once they are so high, the mean width would be 13.0%. The fitted force constants give no imaginary phonon.", "The solution itself came to 0.40 W/(m K), as a mean over directions. That and the figures below may be far off, and count as no values. In our tests, crystals that were too anharmonic mostly came out at 0.4 to 0.9 times their measured conductivities, but CuI at 4 times. The force constants were fitted to the forces in 46 randomly displaced supercells, with Born charges found by perturbation theory with PBEsol, on the crystal as relaxed in that.", "By direction, the solution came to 0.38 W/(m K) along a, 0.44 along b and 0.39 along c.", "The heat capacity is 1.67 MJ/(m³ K). In displacements as large as classical thermal motion's, the cubic forces are 22% of the harmonic ones. The strongest bonds set that figure, which says little of a loosely held atom. Over all the modes, most of which carry little heat, the phonons' widths are on average 23.0% of their frequencies, and would be 13.0% without four-phonon scattering. Four-phonon collisions make 31% of the scattering of those that carry the heat.", "Half of the heat is carried by phonons below 37 cm⁻¹, and nine tenths below 226, in a spectrum that reaches 274. Half is carried by free paths of over 1.1 nm, in modes that hold 1.2% of the heat capacity. Half is carried by phonons that are faster than 1.5 km/s, and half by those that live longer than 0.78 ps. These medians follow whichever modes still carry the heat, so more scattering can raise them.", "By frequency, in steps of 50 cm⁻¹ from zero, the shares of the heat are 64, 11, 4, 5, 11 and 6%. By branch, counted from the lowest at each wavevector, the first 6 carry 10, 25, 9, 3, 7 and 3%, and the other 90 together 42%.", "These are the 8 modes with the largest shares of the heat on this mesh of 175 wavevectors, each with its number of equivalent wavevectors, its frequency, speed and lifetime, and their joint share: branch 3 at q = (1/5, 0, 0), ×2, 19 cm⁻¹, 3.4 km/s, 4.2 ps, 4.0%; branch 2 at q = (1/5, 0, 0), ×2, 11 cm⁻¹, 2.0 km/s, 11 ps, 3.7%; branch 2 at q = (0, 0, 1/7), ×2, 13 cm⁻¹, 2.0 km/s, 9.3 ps, 3.5%; branch 5 at q = (0, 1/5, 1/7), ×4, 37 cm⁻¹, 3.4 km/s, 1.2 ps, 2.8%; branch 2 at q = (1/5, 0, 1/7), ×4, 15 cm⁻¹, 1.8 km/s, 4.9 ps, 2.7%; branch 3 at q = (0, 0, 1/7), ×2, 20 cm⁻¹, 3.1 km/s, 2.7 ps, 2.5%; branch 5 at q = (0, 1/5, 0), ×2, 33 cm⁻¹, 3.8 km/s, 1.3 ps, 2.5%; branch 2 at q = (1/5, 1/5, 1/7), ×8, 25 cm⁻¹, 2.0 km/s, 1.9 ps, 2.5%. The modes nearest Γ also stand for the longer waves that the mesh misses, so their shares, and those of the lowest frequencies, depend on the mesh. The four-phonon rates are sampled at random, so the lifetime and share of a mode that is scattered mostly that way can be far off.", "It would be 16% higher without four-phonon scattering, the same with one isotope of each element, and the same by relaxation times, which treat every collision as resisting the flow. Tunnelling between modes gives 73% of it, or 0.30 W/(m K), which is left out of the shares of the heat above. Our own correction for the longest sound waves, which phono3py's mesh samples poorly, gives 3% of the conductivity. In grains of 100 nm, whose walls scatter every phonon, it is 0.40 W/(m K), or 100% as much. That includes 0.30 W/(m K) of tunnelling, which was calculated again with the walls' scattering added to the modes' widths. Of the heat in those grains, tunnelling aside, half is carried below 37 cm⁻¹ and nine tenths below 228, and the lowest three branches carry 42%. With tunnelling, the conductivity within such a grain is 0.38 W/(m K) along a, 0.44 along b and 0.38 along c. Tunnelling isn't calculated again for the mean values without four-phonon scattering and with one isotope of each element, but is held at 0.30 W/(m K).", "By the fitted force constants, the lowest optical mode at Γ is 25 cm⁻¹, with 55% of its kinetic energy on Cl (27% on Cl2 and 24% on Cl4) and 43% on Na; and the lowest mode of the waves that double the cell, at q = (1/2, 0, 0), is 19 cm⁻¹, with 53% of its kinetic energy on Cl (24% on Cl4 and 15% on Cl2), 25% on Gd and 22% on Na. Under 40 cm⁻¹ the fit can be off by tens of cm⁻¹, and can hide a weak instability. A mode can be low because its atoms are heavy, so these shares needn't show which atom is held most loosely.", "At 300 K its phonons are strongly damped. Heat then also shifts their frequencies, which is left out, and can change the value by a third or more.", "A separate calculation of its harmonic spectrum, by frozen waves, found no imaginary mode at its own wavevectors.", "The remaining notes are on the crystal's structure and ground state.", "The magnetic order is undecided, since the lowest states are too close to rank with confidence."]}, "run_times": {"this_property": ["Drawing of randomly displaced supercells: 2 s on 4 vCPUs (Intel Xeon).", "r²SCAN single point, 50 runs (spin-polarised): from 23 s (96 atoms, 2 k-points) to 2.5 min (160 atoms, 2 k-points) on 16 vCPUs (Intel Xeon), summing to 53 min.", "PBEsol single point (32 atoms, 18 k-points, spin-polarised): 58 s on 4 vCPUs (Intel Xeon).", "PBEsol single point (32 atoms, 72 k-points, spin-polarised): 37 s on 16 vCPUs (Intel Xeon).", "PBEsol relaxation (32 atoms, 18 k-points, spin-polarised, 6 steps): 25 s on 16 vCPUs (Intel Xeon).", "PBEsol single point with band energies, 3 runs (32 atoms, 72 k-points, spin-polarised): from 58 s (bands at 28 k-points) to 88 s (bands at 37 k-points) on 16 vCPUs (Intel Xeon), summing to 3.7 min.", "PBEsol DFPT permittivity and Born charges with their ground state (32 atoms, 24 k-points, further k-points of its own for the field's response, spin-polarised): 3.5 min on 16 vCPUs (Intel Xeon).", "phono3py and FourPhonon, phonon Boltzmann transport with three-phonon scattering and randomly sampled four-phonon processes, after a fit of force constants to given forces (32 atoms, 175 three-phonon q-points): 8.9 min on 16 vCPUs (AMD EPYC).", "Together these used 19 vCPU-hours."]}}